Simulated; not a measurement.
{"formula": "Mg2ZnTe3", "space_group": "Cc", "property": "doping limits", "method": {"name": "r²SCAN+rVV10 supercells of the charged native defects, at one k-point, corrected for their size, and set against HSE06's band edges", "program": "VASP 6.6.1, with our DFT code for the band edges and the permittivity, and pydefect 0.10.1 for the correction", "known_error": "Where two crystals' limits differed by 0.75 eV or more, the one with the lower value had reached the higher measured carrier density in 26 of 26 p-type pairs, mostly against three oxides, and 36 of 47 n-type ones, and in wide gaps the limits can be too hopeful by 0.7 eV or more."}, "notes": ["The limits are from vacancies of Mg, Zn and Te; interstitial Mg, Zn and Te; the antisites Te on Mg, Te on Zn, Mg on Te and Zn on Te. Net charges are in brackets, with any spin. With its electrons paired, each is taken at its usual charges, or, if it has none, at growing charges of both signs, up to one that is too great for it, and beyond 4 only as far as its ions' full charges lead. Unpaired electrons are tried where one of those states has a level for them. A listed state needn't be the defect's stable one anywhere in the gap, and at a high charge may include carriers that the host traps beside it. The supercell has 48 atoms, and its images lie 11.8 Å apart. There, at one mean-value k-point, away from Γ, VASP relaxed 92 defect structures with PBEsol, and then, with r²SCAN+rVV10, each defect's best at each charge that it held. A relaxation stops, often at its first step in the second functional, once it is predicted to gain under 4 meV more in the first or 8 meV in the second, and that gain is counted. One that runs out of steps may have up to 50 meV left. The size correction (after Kumagai and Oba) uses a static permittivity of 8.2.", "A limit is the Fermi level at which the first of these native defects costs nothing, and says nothing of whether a dopant dissolves or is shallow.", "The remaining notes are on the crystal's structure and ground state.", "The gap in r²SCAN+rVV10 is typically 20 to 30% too narrow, by our tests.", "With spin–orbit coupling a gap in r²SCAN+rVV10 is usually too narrow, so it needn't be nearer the real one than the gap without."], "caution": "Some of these results are doubtful; see the notes after them.", "values": {"host_band_gap_eV": 2.93, "p_type_limit_above_valence_band_eV": 0.06, "n_type_limit_below_conduction_band_eV": 0.46, "growth_for_these_limits": "the best for each doping"}, "structure": {"cell": {"a": 7.737, "b": 13.444, "c": 7.714, "beta": 109.17}, "sites": [["Mg", "4a", 0, 0.0841, 0], ["Mg", "4a", 0.0006, 0.253, 0.5006], ["Zn", "4a", 0.0012, 0.4199, 0.0014], ["Te", "4a", 0.3633, 0.4159, 0.1189], ["Te", "4a", 0.3799, 0.2421, 0.6199], ["Te", "4a", 0.3824, 0.077, 0.1364]], "relaxed_in": "r²SCAN+rVV10", "starting_structure": "a calculated one from the Alexandria database"}, "ground_state": {"method": "r²SCAN+rVV10", "program": "our DFT code", "energy_above_hull_meV_per_atom": 14, "magnetic_order": "none"}, "notes_on_the_results": {"notes": ["Aligned by the mean electrostatic potential, HSE06's valence-band top lies 0.27 eV below r²SCAN+rVV10's, and its conduction-band bottom 0.06 eV above r²SCAN+rVV10's, whose gap is 2.59 eV with the supercell's settings. These values leave out spin–orbit coupling, which narrows the ground state's gap by 0.25 eV. The chemical potentials are bounded by the crystal's competing phases, calculated in our DFT code with r²SCAN+rVV10 at 0 K. Any lower form of its own formula is ignored. These energies put the crystal 14 meV per atom above its competing phases of other formulas, which is within the functional's error, so it is taken as level with them, which narrows the chemical potentials' range or fixes them.", "p-type limit: 0.06 eV, counted from the valence-band top into the gap. With the Fermi level there, interstitial Mg (2+) costs nothing. The mean of this limit and that from DD-RSH-CAM's edge is too near zero to tell whether p-type doping is hindered. This is with chemical potentials, counted from the elements at 0 K, of −1.97 eV for Mg, −0.98 eV for Zn and −0.09 eV for Te, in equilibrium with solid MgTe from the Materials Project, solid ZnTe from the Materials Project and solid MgTe₂ from the Materials Project.", "In that growth, with the Fermi level at the valence-band top, the formation energies, in the order in which the donors would pin it, are −0.12 eV for interstitial Mg (2+), 0.03 eV for interstitial Zn (2+), 0.59 eV for Te on Mg (2+), 0.69 eV for Te on Zn (2+), 0.94 eV for the Te vacancy (2+), 2.48 eV for Mg on Te (4+), 2.73 eV for Zn on Te (4+), 0.94 eV for Te on Mg (+, spin 1/2), 2.84 eV for Zn on Te (3+, spin 1/2), 2.94 eV for Mg on Te (3+, spin 1/2), 0.99 eV for Te on Zn (+, spin 1/2), 2.62 eV for Zn on Te (2+), 1.62 eV for interstitial Zn (+, spin 1/2), 3.35 eV for Mg on Te (2+), 2.17 eV for interstitial Mg (+, spin 1/2), 2.98 eV for the Te vacancy (+, spin 1/2), 3.74 eV for Zn on Te (+, spin 1/2) and 4.79 eV for Mg on Te (+, spin 1/2). Where a defect costs more at a greater charge, by these energies it never takes that charge with the Fermi level in the gap. For a lower form of Mg on Te (4+) there is only a rough estimate from PBEsol, by which it would pin the Fermi level later. Interstitial Mg (2+) has 4 Te at 2.77 Å, 2 Zn at 3.20 to 3.30 Å and 3 Mg at 3.28 to 3.33 Å.", "n-type limit: 0.46 eV, counted from the conduction-band bottom into the gap. With the Fermi level there, the Zn vacancy (2−) and the Mg vacancy (2−) cost nothing. This is with chemical potentials, counted from the elements at 0 K, of −0.99 eV for Mg, 0.00 eV for Zn and −1.07 eV for Te, in equilibrium with elemental Zn, solid MgTe from the Materials Project and solid ZnTe from the Materials Project.", "In that growth, with the Fermi level at the conduction-band bottom, the formation energies, in the order in which the acceptors would pin it, are −0.91 eV for the Zn vacancy (2−), −0.91 eV for the Mg vacancy (2−), 1.90 eV for the Te vacancy (3−, spin 1/2), 1.31 eV for the Te vacancy (2−), 2.36 eV for Zn on Te (3−, spin 1/2), 3.16 eV for Zn on Te (4−), 1.81 eV for Zn on Te (2−), 4.57 eV for Mg on Te (4−), 1.17 eV for the Mg vacancy (−, spin 1/2), 1.20 eV for the Zn vacancy (−, spin 1/2), 3.67 eV for Mg on Te (3−, spin 1/2), 2.45 eV for interstitial Te (2−), 3.16 eV for Mg on Te (2−), 2.09 eV for Zn on Te (−, spin 1/2), 2.14 eV for the Te vacancy (−, spin 1/2), 2.62 eV for interstitial Te (−, spin 1/2) and 3.31 eV for Mg on Te (−, spin 1/2). Where a defect costs more at a greater charge, by these energies it never takes that charge with the Fermi level in the gap. For a lower form of interstitial Te (2−) and a lower form of Mg on Te (4−) there is only a rough estimate from PBEsol, by which each would pin the Fermi level later. Around the Zn vacancy (2−), its 4 nearest Te (at first 2.65 Å away) move about 0.1 Å inwards.", "HSE06 often falls short in a gap this wide. DD-RSH-CAM, a hybrid whose exact exchange follows the crystal's screening in r²SCAN, puts the band edges 3.5 eV apart, by our DFT code and without spin–orbit coupling. With its edges in place of HSE06's, the same defects would give a p-type limit of 0.32 eV and an n-type limit of 0.80 eV. In our tests on four oxides and nitrides, published n-type limits lay within about 0.2 eV of DD-RSH-CAM's, and three p-type ones between the two hybrids'.", "Te on Mg (4+), Te on Mg (3+), Te on Zn (4+) and Te on Zn (3+) are left out, since each doesn't hold that charge here, and takes electrons from the valence band or from distant atoms. Whether a defect holds a charge was tested only in PBEsol or r²SCAN, so a state that is left out might be held with the Fermi level between r²SCAN's band edge and HSE06's. The p-type limit lies beyond r²SCAN's own band edge, so such a state could pin the Fermi level sooner. A hole or an electron in a wide orbital that is made of a band's own states is taken to move with that band's edge from r²SCAN to HSE06. The formation energies above include that change, which is 0.27 eV for the Mg vacancy (−, spin 1/2) and 0.27 eV for the Zn vacancy (−, spin 1/2)."]}, "run_times": {"this_property": ["Our DFT code, r²SCAN single point, 2 runs (12 atoms): 28 s (3×3×3 k-mesh) and 40 s (5×5×5 k-mesh) on 4 vCPUs.", "Our DFT code, r²SCAN single point with band energies, 3 runs (12 atoms): from 17 s (4×4×4 k-mesh, bands at 4 k-points) to 2.6 min (3×3×3 k-mesh, bands at 80 k-points) on 4 vCPUs, summing to 3.2 min.", "Our DFT code, HSE06 single point with band energies (12 atoms, 3×3×3 k-mesh, bands at 3 k-points): 75 s on 16 vCPUs (AMD EPYC).", "Our DFT code, r²SCAN DFPT Γ-point phonons, permittivity and Born charges with their ground state (12 atoms, 36 k-points, further k-points of its own for the field's response): 8.8 min on 4 vCPUs (Intel Xeon Platinum 8259CL).", "pydefect, finite-size charge corrections, 127 runs: 2 to 4 s each on 4 vCPUs (AMD EPYC), summing to 4.5 min.", "Our DFT code, r²SCAN DFPT permittivity and Born charges with their ground state (12 atoms, 36 k-points, further k-points of its own for the field's response): 7.0 min on 4 vCPUs (Intel Xeon Platinum 8259CL).", "Our DFT code, RPA@r²SCAN dielectric matrix at one q-point with its ground state (12 atoms, 1 k-point, 1,581 empty bands, 150 eV screening cutoff): 90 s on 16 vCPUs (Intel Xeon).", "Our DFT code, DD-RSH-CAM single point (12 atoms, 3×3×3 k-mesh): 69 s on 16 vCPUs (AMD EPYC).", "Our DFT code, DD-RSH-CAM's screened stand-in single point with band energies (12 atoms, 3×3×3 k-mesh, bands at 3 k-points): 2.5 min on 16 vCPUs (Intel Xeon 6975P-C).", "Its runs, timed or not, include those on the perfect crystal, and any on an element, but not those behind its hull of competing phases."]}}